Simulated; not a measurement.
{"formula": "TlMnAuS2", "space_group": "Cmme", "property": "band gap", "method": {"name": "HSE06, without phonons or spin–orbit coupling, but for the values that name the coupling", "program": "dft", "known_error": "In our tests on 44 magnetic insulators of 3d metals, HSE06 missed the measured gap, mostly an edge of absorption, by 0.7 eV on average, and was usually too wide."}, "notes": ["Whether the gap is direct is judged in the zone of the magnetic cell, which is twice as large as the crystal's primitive cell and folds its bands.", "That is with the moments along c, and is only an estimate, since a magnet's band edges may be other states in the two methods.", "The remaining notes are on the crystal's structure and ground state.", "r²SCAN can choose the wrong magnetic order, or give one to a crystal that really has none."], "structure": {"cell": {"a": 5.988, "b": 13.117, "c": 5.953}, "sites": [["Tl", "4g", 0, 0.25, 0.2704], ["Mn", "4a", 0.25, 0, 0], ["Au", "4d", 0, 0, 0.5], ["S", "8m", 0, 0.113, 0.8029]], "relaxed_in": "r²SCAN", "starting_structure": "a calculated one from the Alexandria database"}, "values": {"band_gap_eV": 1.49, "gap_type": "indirect", "least_direct_gap_eV": 1.55, "band_gap_with_spin_orbit_eV": 1.19}, "ground_state": {"method": "r²SCAN", "program": "dft", "energy_above_hull_meV_per_atom": 22, "band_gap_eV": 1.1, "band_gap_with_spin_orbit_eV": 0.8, "magnetic_order": "antiferromagnetic"}, "notes_on_the_results": {"notes": ["The gap with spin–orbit coupling is HSE06's, less the 0.30 eV that the coupling takes from the gap in r²SCAN on this structure."]}, "run_times": {"this_property": ["HSE06 single point with band energies (20 atoms, 24 k-points, bands at 3 k-points, spin-polarised): 80 s on 16 vCPUs (Intel Xeon).", "PBEsol+U single point (20 atoms, 16 k-points, spin-polarised): 19 s on 4 vCPUs (Intel Xeon).", "HSE06 single point (20 atoms, 24 k-points, spin-polarised): 56 s on 16 vCPUs (Intel Xeon).", "Together these used 38 vCPU-minutes."]}}